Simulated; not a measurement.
{"series": "Al(C2H5)* → Al* + C2H5*, on the clean faces of conductors", "what_changes": "the face", "about": "These values are gathered from the members' own records, and the series may have further members that aren't given here. A pair of members is compared in the methods that have both. The methods disagree on it if two put it in opposite orders, each by more than any stated margin, and it's otherwise too close to tell if one is within that margin. Signs are counted likewise. A percentage is null where the mean size is within the margin. Agreement between methods doesn't show that they're right.", "quantities": [{"quantity": "the reaction's energy, in eV", "methods_and_checks": ["Plane-wave PAW DFT. rev-vdW-DF2 made the structures and vibrations, from starts that learned potentials proposed, and r²SCAN+rVV10, optB88-vdW and RPBE are single points on those structures. optB88-vdW is close kin to rev-vdW-DF2, so their agreement shows little, and RPBE has no dispersion, so it binds large fragments too weakly. A star marks what is adsorbed. Each fragment is alone in its cell on a clean face, where a film that grows is crowded and rough. Energies are electronic, with no zero-point energy unless they say so. Against 9 binding energies of H, O and small molecules on Ru, Rh and Ir, derived from measurements, the mean absolute error was 0.33 eV (29% of the mean size) in rev-vdW-DF2, 0.49 (43%) in r²SCAN+rVV10, 0.33 (29%) in optB88-vdW and 0.29 (25%) in RPBE. In rev-vdW-DF2, all of them were too strong. RPBE's error is mostly that of NH₃ and two alkanes, which it binds too weakly or not at all. In rev-vdW-DF2, 7 differences between them of over 0.2 eV (0.61 on average) were 25% off, and 100% had the right sign. So rev-vdW-DF2 missed our pass mark (0.2 eV and 25%, with differences under 50% off and 85% right in sign). Trends between faces are barely tested. No measured case had a halogen, a precursor or a large ligand, or was on Mo or a compound. In all 26 whole reactions that were checked against tabulated enthalpies (of metal halides, carbonyls and RuO₄), all four methods put the way from the gaseous precursor to the film too far uphill, by a mean 1.6 to 1.9 eV a molecule (47% to 57% of the mean size). Their spread doesn't show this error, and how it's shared among the steps is unknown."], "members": [{"member": "Al₃Sc(111)", "rev-vdW-DF2": 0.2, "r²SCAN+rVV10": 0.19, "optB88-vdW": 0.25, "RPBE": 0.58}, {"member": "Al₃Ta(110)", "rev-vdW-DF2": -0.09, "r²SCAN+rVV10": 0.03, "optB88-vdW": -0.12, "RPBE": -0.07}, {"member": "Al₃Ti(110)", "rev-vdW-DF2": 0.48, "r²SCAN+rVV10": 0.59, "optB88-vdW": 0.45, "RPBE": 0.52}, {"member": "CoAl(110)", "rev-vdW-DF2": 0.57, "r²SCAN+rVV10": 0.53, "optB88-vdW": 0.69, "RPBE": 1.09}, {"member": "D0₂₃-ZrAl₃(110)", "rev-vdW-DF2": 0.11, "r²SCAN+rVV10": 0.21, "optB88-vdW": 0.09, "RPBE": 0.19}, {"member": "IrAl(110)", "rev-vdW-DF2": 0.7, "r²SCAN+rVV10": 0.79, "optB88-vdW": 0.75, "RPBE": 1.09}, {"member": "NiAl(100)", "rev-vdW-DF2": -0.29, "r²SCAN+rVV10": -0.33, "optB88-vdW": -0.28, "RPBE": 0.02}, {"member": "NiAl(110)", "rev-vdW-DF2": 1.25, "r²SCAN+rVV10": 1.5, "optB88-vdW": 1.2, "RPBE": 1.52}, {"member": "Ni₂Al₃(10-11)", "rev-vdW-DF2": -0.3, "r²SCAN+rVV10": -0.27, "optB88-vdW": -0.3, "RPBE": -0.11}, {"member": "RhAl(110)", "rev-vdW-DF2": 0.88, "r²SCAN+rVV10": 1.0, "optB88-vdW": 0.92, "RPBE": 1.27}, {"member": "RuAl(100)", "rev-vdW-DF2": -0.23, "r²SCAN+rVV10": -0.06, "optB88-vdW": -0.3, "RPBE": -0.33}, {"member": "RuAl(110)", "rev-vdW-DF2": 0.12, "r²SCAN+rVV10": 0.06, "optB88-vdW": 0.29, "RPBE": 0.71}, {"member": "γ-TiAl(110)", "rev-vdW-DF2": 1.05, "r²SCAN+rVV10": 1.23, "optB88-vdW": 1.02, "RPBE": 1.11}, {"member": "η₂-CuAl(001)", "rev-vdW-DF2": -0.22, "r²SCAN+rVV10": -0.18, "optB88-vdW": -0.24, "RPBE": 0.0}, {"member": "θ-CuAl₂(001)", "rev-vdW-DF2": -0.21, "r²SCAN+rVV10": -0.08, "optB88-vdW": -0.26, "RPBE": -0.16}, {"member": "θ-CuAl₂(101)", "rev-vdW-DF2": 0.07, "r²SCAN+rVV10": -0.01, "optB88-vdW": 0.07, "RPBE": 0.21}], "agreement": {"margin": 0.05, "all methods but RPBE": {"on_each_member's_sign": {"agree": 14, "disagree": 0, "too_close_to_tell": 2}, "on_each_pair's_order": {"agree": 102, "disagree": 3, "too_close_to_tell": 15}}, "all methods": {"on_each_member's_sign": {"agree": 12, "disagree": 0, "too_close_to_tell": 4}, "on_each_pair's_order": {"agree": 93, "disagree": 14, "too_close_to_tell": 13}}, "r²SCAN+rVV10 against rev-vdW-DF2": {"on_each_member's_sign": {"agree": 14, "disagree": 0, "too_close_to_tell": 2}, "on_each_pair's_order": {"agree": 108, "disagree": 1, "too_close_to_tell": 11}, "mean_difference": 0.0694, "mean_absolute_difference_as_percent_of_the_mean_size": 23.2, "mean_absolute_difference_in_changes_between_members_as_percent_of_their_mean_size": 19.3}, "optB88-vdW against rev-vdW-DF2": {"on_each_member's_sign": {"agree": 16, "disagree": 0}, "on_each_pair's_order": {"agree": 107, "disagree": 0, "too_close_to_tell": 13}, "mean_difference": 0.00875, "mean_absolute_difference_as_percent_of_the_mean_size": 10.9, "mean_absolute_difference_in_changes_between_members_as_percent_of_their_mean_size": 12.0}, "RPBE against rev-vdW-DF2": {"on_each_member's_sign": {"agree": 14, "disagree": 0, "too_close_to_tell": 2}, "on_each_pair's_order": {"agree": 98, "disagree": 9, "too_close_to_tell": 13}, "mean_difference": 0.222, "mean_absolute_difference_as_percent_of_the_mean_size": 55.4, "mean_absolute_difference_in_changes_between_members_as_percent_of_their_mean_size": 39.5}}}, {"quantity": "the barrier, as the rise from the reactants to the highest of them, the top and the products, in eV", "methods_and_checks": ["Plane-wave PAW DFT. rev-vdW-DF2 made the structures and vibrations, from starts that learned potentials proposed, and r²SCAN+rVV10, optB88-vdW and RPBE are single points on those structures. optB88-vdW is close kin to rev-vdW-DF2, so their agreement shows little, and RPBE has no dispersion, so it binds large fragments too weakly. A star marks what is adsorbed. Each fragment is alone in its cell on a clean face, where a film that grows is crowded and rough. Energies are electronic, with no zero-point energy unless they say so. Against 15 barriers of small molecules on Ru, Rh, Ir and NiAl, derived from measurements (three are those of functionals that match molecular beams, one of them RPBE), the mean absolute error was 0.41 eV (46% of the mean size) in rev-vdW-DF2, 0.50 (55%) in r²SCAN+rVV10, 0.35 (39%) in optB88-vdW and 0.16 (18%) in RPBE. On average rev-vdW-DF2 put the 7 from the gas 0.56 eV (77%) too low, the 5 splittings on the surface 0.29 eV (31%) too low and the 3 recombinations 0.28 eV (22%) too high. In rev-vdW-DF2, 29 differences between them of over 0.2 eV (0.87 on average) were 58% off, and 86% had the right sign. So rev-vdW-DF2 missed our pass mark (0.2 eV and 25%, with differences under 50% off and 85% right in sign). RPBE met it. Trends between faces are barely tested. No measured case had a halogen, a precursor or a large ligand, or was on Mo or a silicide. In all 26 whole reactions that were checked against tabulated enthalpies (of metal halides, carbonyls and RuO₄), all four methods put the way from the gaseous precursor to the film too far uphill, by a mean 1.6 to 1.9 eV a molecule (47% to 57% of the mean size). Their spread doesn't show this error, and how it's shared among the steps is unknown."], "members": [{"member": "Al₃Sc(111)", "rev-vdW-DF2": 1.14, "r²SCAN+rVV10": 1.31, "optB88-vdW": 1.14, "RPBE": 1.38}, {"member": "Al₃Ta(110)", "rev-vdW-DF2": 0.52, "r²SCAN+rVV10": 0.6, "optB88-vdW": 0.55, "RPBE": 0.57}, {"member": "Al₃Ti(110)", "rev-vdW-DF2": 1.06, "r²SCAN+rVV10": 1.08, "optB88-vdW": 1.06, "RPBE": 1.23}, {"member": "CoAl(110)", "rev-vdW-DF2": 1.26, "r²SCAN+rVV10": 1.35, "optB88-vdW": 1.35, "RPBE": 1.71}, {"member": "D0₂₃-ZrAl₃(110)", "rev-vdW-DF2": 0.77, "r²SCAN+rVV10": 0.85, "optB88-vdW": 0.79, "RPBE": 0.9}, {"member": "IrAl(110)", "rev-vdW-DF2": 1.51, "r²SCAN+rVV10": 1.75, "optB88-vdW": 1.55, "RPBE": 1.94}, {"member": "NiAl(100)", "rev-vdW-DF2": 0.66, "r²SCAN+rVV10": 0.71, "optB88-vdW": 0.71, "RPBE": 1.06}, {"member": "NiAl(110)", "rev-vdW-DF2": 1.41, "r²SCAN+rVV10": 1.6, "optB88-vdW": 1.41, "RPBE": 1.84}, {"member": "Ni₂Al₃(10-11)", "rev-vdW-DF2": 0.7, "r²SCAN+rVV10": 0.79, "optB88-vdW": 0.75, "RPBE": 0.97}, {"member": "RhAl(110)", "rev-vdW-DF2": 1.36, "r²SCAN+rVV10": 1.44, "optB88-vdW": 1.38, "RPBE": 1.83}, {"member": "RuAl(100)", "rev-vdW-DF2": 0.14, "r²SCAN+rVV10": 0.36, "optB88-vdW": 0.06, "RPBE": 0.2}, {"member": "RuAl(110)", "rev-vdW-DF2": 0.83, "r²SCAN+rVV10": 0.91, "optB88-vdW": 0.9, "RPBE": 1.23}, {"member": "γ-TiAl(110)", "rev-vdW-DF2": 1.17, "r²SCAN+rVV10": 1.34, "optB88-vdW": 1.17, "RPBE": 1.31}, {"member": "η₂-CuAl(001)", "rev-vdW-DF2": 0.32, "r²SCAN+rVV10": 0.36, "optB88-vdW": 0.32, "RPBE": 0.64}, {"member": "θ-CuAl₂(001)", "rev-vdW-DF2": 0.32, "r²SCAN+rVV10": 0.43, "optB88-vdW": 0.31, "RPBE": 0.45}, {"member": "θ-CuAl₂(101)", "rev-vdW-DF2": 0.75, "r²SCAN+rVV10": 0.78, "optB88-vdW": 0.77, "RPBE": 0.95}], "agreement": {"margin": 0.05, "all methods but RPBE": {"on_each_member's_sign": {"agree": 16, "disagree": 0}, "on_each_pair's_order": {"agree": 109, "disagree": 0, "too_close_to_tell": 11}}, "all methods": {"on_each_member's_sign": {"agree": 16, "disagree": 0}, "on_each_pair's_order": {"agree": 105, "disagree": 6, "too_close_to_tell": 9}}, "r²SCAN+rVV10 against rev-vdW-DF2": {"on_each_member's_sign": {"agree": 16, "disagree": 0}, "on_each_pair's_order": {"agree": 111, "disagree": 0, "too_close_to_tell": 9}, "mean_difference": 0.109, "mean_absolute_difference_as_percent_of_the_mean_size": 12.5, "mean_absolute_difference_in_changes_between_members_as_percent_of_their_mean_size": 15.6}, "optB88-vdW against rev-vdW-DF2": {"on_each_member's_sign": {"agree": 16, "disagree": 0}, "on_each_pair's_order": {"agree": 112, "disagree": 0, "too_close_to_tell": 8}, "mean_difference": 0.0187, "mean_absolute_difference_as_percent_of_the_mean_size": 3.4, "mean_absolute_difference_in_changes_between_members_as_percent_of_their_mean_size": 8.5}, "RPBE against rev-vdW-DF2": {"on_each_member's_sign": {"agree": 16, "disagree": 0}, "on_each_pair's_order": {"agree": 109, "disagree": 4, "too_close_to_tell": 7}, "mean_difference": 0.268, "mean_absolute_difference_as_percent_of_the_mean_size": 30.8, "mean_absolute_difference_in_changes_between_members_as_percent_of_their_mean_size": 34.8}}}]}